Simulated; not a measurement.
{"material": "amorphous Si₈₅Ca₁₅ oxide", "family": "silicate glasses and oxynitrides", "design": {"base": "Si", "second": "Ca", "second_percent": 15, "third": null, "third_percent": 0, "fourth": null, "fourth_percent": 0, "nitrogen": 0}, "nominal_atomic_percent": {"Ca": 5.26, "O": 64.91, "Si": 29.82}, "method": "One cell of this glass, which learned potentials quenched from the melt and DFT then relaxed. One cell's values scatter about the glass's. Springs kept the hot anions from pairing. So fast a quench leaves more disorder than a real glass has, and the composition may really crystallise or unmix. VASP then calculated the cells in r²SCAN+rVV10 at one k-point, without spin. A cell counts as relaxed if no force is over 0.15 eV/Å. A learned potential proposes how the ions follow a strain or a field, and directions in which it slides are pinned. That can leave one cell's modulus a fifth too high. The moduli are Voigt's averages, an upper bound. Neighbours are counted within 1.32 times the cation's usual distance to its three nearest anions, and their means are over the cations. The mean bond length averages each kind of bond's median. The formation energy is from the elements' crystals and molecules, whose runs had their own cutoff and k-meshes, with no correction. The electrons' responses are plain r²SCAN's. The spectrum is of independent electrons on a finer mesh, with the empty bands raised by HSE06's shift. Tauc's line is fitted where α is 30,000 to 200,000 per cm, and no gap is given where it ends well below the cells' lowest transitions. The index is at 633 nm, from ε∞ in a finite field, with that spectrum's dispersion.", "check_against_measurements": {"summary": "Against measurements on dense films and bulk glasses of oxides and oxynitrides, this method's mean error, and its root-mean-square error in a change, were: density 1% low and 5% (45 cases); Young's modulus 18% low and 21% (29 cases); index 1% high and 3% (34 cases); dielectric constant κ 3% low and 37% (76 cases); Tauc gap 13% low and 23% (31 cases, and 1 with no value). Over amorphous materials of all sorts, they were 1% high and 2% for 50 bond lengths, and 1% high and 13% for 53 coordination numbers. No formation energy or thermal conductivity was compared.", "properties": {"density": {"bar": "met", "least_change_taken_as_resolved": "12%"}, "Young's modulus": {"bar": "missed, with an error in a change of 21% (23% among films), against a bar of 11% and 64% for predicting no change", "least_change_taken_as_resolved": "26%"}, "refractive index": {"bar": "missed, with an error in a change of 4.1% among films, against a bar of 3.5% and 19% for predicting no change", "least_change_taken_as_resolved": "7%"}, "dielectric constant κ": {"bar": "missed, with an error in a change of 37% (45% among films), against a bar of 15% and 90% for predicting no change", "least_change_taken_as_resolved": "57%"}, "Tauc gap": {"bar": "missed, with an error in a change of 23%, against a bar of 9% and 39% for predicting no change", "least_change_taken_as_resolved": "26%"}, "mean bond length": {"bar": "missed, with an error in a change of 2.7% among films, against a bar of 2% and 22% for predicting no change", "least_change_taken_as_resolved": "4%"}, "mean coordination number": {"bar": "missed, with an error in a change of 13% (15% among films), against a bar of 10% and 69% for predicting no change", "least_change_taken_as_resolved": "17%"}}}, "atoms_in_the_cell": {"Ca": 5, "O": 65, "Si": 30}, "density_g_per_cm3": 2.237, "youngs_modulus_gpa": 61.805, "mean_coordination": 4.114, "mean_bond_length_angstrom": 1.746, "formation_energy_ev_per_atom": -3.011, "static_dielectric_constant": 5.056, "refractive_index": 1.481, "tauc_gap_ev": 6.913, "bulk_modulus_gpa": 39.788, "shear_modulus_gpa": 24.899, "electronic_dielectric_constant": 2.168, "hse06_gap_between_levels_at_gamma_ev": 5.715, "failures": [], "structure_from_the_learned_potential": {"cubic_cell_side_angstrom": 11.572, "positions_angstrom": {"Ca": [[11.026, 0.758, 3.787], [4.315, 3.748, 11.119], [10.338, 6.894, 7.461], [2.364, 1.69, 1.622], [0.645, 8.96, 2.405]], "O": [[0.572, 10.045, 10.004], [4.551, 10.657, 1.749], [5.455, 8.081, 8.957], [0.836, 5.444, 1.618], [2.946, 10.456, 11.119], [8.391, 1.862, 3.433], [9.74, 9.216, 9.722], [10.863, 2.572, 5.562], [11.358, 10.172, 4.229], [2.61, 10.834, 8.539], [10.029, 2.943, 8.071], [0.557, 4.28, 4.04], [3.662, 4.864, 7.783], [8.269, 2.988, 5.878], [6.101, 8.516, 6.382], [3.084, 6.843, 3.279], [5.469, 6.657, 2.05], [10.796, 8.624, 6.397], [8.16, 3.167, 9.768], [4.412, 1.858, 0.812], [2.429, 5.856, 5.606], [7.266, 9.189, 10.394], [6.435, 6.784, 11.077], [1.469, 6.211, 8.069], [9.307, 0.81, 9.395], [3.675, 7.989, 5.609], [9.665, 1.147, 1.323], [2.436, 8.303, 9.545], [5.995, 4.474, 0.614], [7.843, 4.463, 3.734], [3.385, 5.572, 1.04], [6.155, 6.079, 7.494], [8.552, 3.503, 1.411], [7.049, 1.301, 1.07], [10.098, 5.24, 2.69], [5.279, 4.471, 5.776], [6.072, 2.623, 4.261], [0.579, 0.817, 0.735], [7.971, 7.864, 8.189], [10.627, 5.184, 6.124], [5.072, 9.658, 4.149], [1.507, 1.431, 3.812], [1.306, 3.912, 6.67], [7.931, 6.074, 1.555], [11.352, 3.026, 1.848], [10.596, 2.605, 10.814], [1.524, 9.885, 6.322], [3.52, 2.71, 4.944], [2.507, 0.721, 6.255], [5.854, 2.142, 10.345], [5.878, 3.686, 8.35], [5.496, 11.327, 11.098], [4.388, 4.535, 3.288], [1.791, 5.942, 10.679], [8.01, 10.429, 8.134], [4.182, 10.324, 6.566], [11.505, 7.488, 9.629], [11.173, 8.665, 0.486], [9.296, 0.783, 6.76], [2.109, 3.534, 0.183], [3.852, 0.366, 3.896], [4.86, 8.789, 11.458], [2.54, 9.738, 3.086], [1.103, 7.936, 4.62], [7.115, 1.364, 8.115]], "Si": [[4.108, 5.904, 2.458], [6.782, 2.595, 9.119], [0.055, 4.093, 5.594], [8.33, 1.947, 1.772], [5.984, 8.2, 10.496], [8.424, 0.387, 8.088], [9.595, 2.41, 9.572], [2.79, 1.268, 4.745], [11.504, 4.482, 2.562], [4.785, 3.581, 4.524], [4.431, 10.306, 0.195], [3.936, 10.436, 3.237], [2.554, 7.224, 4.757], [9.612, 2.385, 6.588], [5.708, 1.238, 0.154], [2.157, 9.923, 9.792], [7.635, 2.994, 4.38], [1.478, 6.989, 9.504], [8.277, 9.197, 9.147], [8.583, 4.847, 2.334], [11.01, 1.882, 0.675], [1.929, 5.079, 0.479], [2.233, 5.186, 7.047], [5.236, 4.774, 7.337], [0.316, 9.218, 5.431], [11.115, 8.881, 10.512], [6.436, 5.949, 0.908], [2.676, 10.824, 6.92], [4.792, 9.146, 5.649], [6.389, 7.646, 7.704]]}}, "structure_relaxed_by_dft": {"cubic_cell_side_angstrom": 11.563, "positions_angstrom": {"Ca": [[10.942, 0.69, 3.849], [4.326, 3.753, 11.09], [10.321, 6.825, 7.47], [2.357, 1.704, 1.614], [0.64, 8.86, 2.458]], "O": [[0.5, 10.04, 9.972], [4.482, 10.619, 1.748], [5.393, 7.995, 8.939], [0.845, 5.464, 1.614], [2.883, 10.459, 11.104], [8.416, 1.857, 3.428], [9.654, 9.149, 9.844], [10.881, 2.575, 5.529], [11.336, 10.103, 4.246], [2.542, 10.882, 8.532], [10.06, 2.977, 8.046], [0.62, 4.279, 4.024], [3.664, 4.881, 7.831], [8.279, 3.012, 5.86], [6.096, 8.539, 6.401], [3.11, 6.828, 3.308], [5.494, 6.69, 2.044], [10.782, 8.588, 6.456], [8.18, 3.189, 9.736], [4.429, 1.899, 0.851], [2.472, 5.836, 5.625], [7.145, 9.283, 10.301], [6.488, 6.855, 11.083], [1.449, 6.201, 8.063], [9.346, 0.839, 9.371], [3.669, 7.997, 5.643], [9.697, 1.151, 1.3], [2.397, 8.338, 9.494], [6.001, 4.518, 0.577], [7.815, 4.449, 3.705], [3.401, 5.594, 1.051], [6.153, 6.058, 7.423], [8.547, 3.489, 1.394], [7.061, 1.262, 1.088], [10.104, 5.196, 2.708], [5.216, 4.383, 5.8], [6.069, 2.59, 4.259], [0.633, 0.847, 0.628], [7.937, 7.853, 8.204], [10.654, 5.161, 6.103], [5.066, 9.657, 4.167], [1.429, 1.373, 3.778], [1.341, 3.885, 6.664], [7.959, 6.075, 1.546], [11.383, 3.023, 1.832], [10.605, 2.663, 10.8], [1.516, 9.87, 6.323], [3.462, 2.698, 4.809], [2.469, 0.735, 6.227], [5.895, 2.143, 10.372], [5.876, 3.679, 8.365], [5.431, 11.336, 11.106], [4.458, 4.549, 3.275], [1.817, 5.986, 10.674], [8.106, 10.421, 8.092], [4.16, 10.341, 6.584], [11.473, 7.476, 9.62], [11.23, 8.616, 0.506], [9.315, 0.818, 6.729], [2.128, 3.563, 0.178], [3.791, 0.334, 3.877], [4.792, 8.785, 11.42], [2.534, 9.636, 3.149], [1.093, 7.881, 4.672], [7.131, 1.353, 8.125]], "Si": [[4.143, 5.918, 2.461], [6.795, 2.592, 9.124], [0.105, 4.08, 5.572], [8.351, 1.929, 1.761], [5.935, 8.218, 10.465], [8.463, 0.403, 8.065], [9.624, 2.443, 9.547], [2.727, 1.25, 4.701], [11.528, 4.472, 2.557], [4.772, 3.548, 4.495], [4.366, 10.302, 0.186], [3.907, 10.39, 3.247], [2.568, 7.21, 4.782], [9.632, 2.424, 6.565], [5.706, 1.242, 0.183], [2.09, 9.949, 9.771], [7.631, 2.982, 4.368], [1.465, 7.006, 9.485], [8.252, 9.2, 9.138], [8.588, 4.831, 2.322], [11.038, 1.896, 0.644], [1.948, 5.11, 0.476], [2.242, 5.175, 7.063], [5.223, 4.749, 7.344], [0.302, 9.172, 5.468], [11.085, 8.852, 10.529], [6.46, 5.984, 0.898], [2.645, 10.838, 6.915], [4.78, 9.161, 5.674], [6.368, 7.62, 7.696]]}}, "run_times": ["melt and quench on the learned potential PET-MAD-S 1.6 (with VASP's single points, to correct its pressure), 6 runs (100 to 102 atoms): 6,552 to 7,205 s each on 4 vCPUs (AMD EPYC).", "r²SCAN+rVV10 relaxation in VASP, 6 runs (100 to 102 atoms): 308 to 708 s each on 16 vCPUs (AMD EPYC, Intel Xeon).", "r²SCAN response to a field in VASP, 4 runs (100 to 102 atoms): 1,698 to 2,013 s each on 16 vCPUs (AMD EPYC).", "r²SCAN response to a field in VASP (again, by damped steps, as the Born charges had missed their sum rule), 2 runs (100 atoms): 1,544 to 1,910 s each on 16 vCPUs (AMD EPYC).", "r²SCAN+rVV10 force constants in VASP, 4 runs (100 to 102 atoms): 508 to 646 s each on 16 vCPUs (AMD EPYC).", "r²SCAN+rVV10 elastic constants in VASP, with no result: 2,038 s on 16 vCPUs (AMD EPYC).", "HSE06 levels in VASP, 4 runs (100 to 102 atoms): 149 to 241 s each on 16 vCPUs (AMD EPYC).", "r²SCAN optical spectrum in VASP, 4 runs (100 to 102 atoms): 466 to 881 s each on 16 vCPUs (AMD EPYC).", "r²SCAN+rVV10 elastic constants in VASP, 5 runs (100 to 102 atoms): 724 to 1,412 s each on 16 vCPUs (AMD EPYC, Intel Xeon)."]}